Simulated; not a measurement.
{"formula": "C3H11N11O3", "space_group": "P-1", "property": "Bader charges", "method": {"name": "r²SCAN+rVV10, with Bader's analysis of the density", "program": "our DFT code", "known_error": "In our tests on over 100 crystals, our DFT code's and VASP's mean charges of an element differed by 0.01 e in the median, and by about 0.3 e at most, in perchlorates, where our DFT code's match a calculation with all the electrons."}, "notes": ["Sites are numbered by element in the order of the structure's list, and are given only where an element's atoms differ by 0.05 e or more.", "A Bader charge is not an oxidation state: in a salt it's usually smaller, and in an alloy it also counts how the atoms share the space.", "Our own script averages the atoms' charges, and gives any maximum of the density on a bond between two like atoms of a non-metal or metalloid to those atoms.", "The remaining notes are on the crystal's structure and ground state.", "In a crystal of molecules, the gap in r²SCAN+rVV10 was typically 35 to 45% narrower than by G₀W₀ in our tests."], "structure": {"cell": {"a": 6.318, "b": 8.886, "c": 9.81, "alpha": 106.39, "beta": 99.76, "gamma": 102.27}, "sites": [["C", "2i", 0.0197, 0.1773, 0.1289], ["C", "2i", 0.2484, 0.4785, 0.6012], ["C", "2i", 0.3578, 0.1591, 0.665], ["H", "2i", 0.0469, 0.0683, 0.2854], ["H", "2i", -0.0166, 0.7414, 0.1381], ["H", "2i", 0.1313, 0.4421, 0.9865], ["H", "2i", 0.0955, 0.3784, 0.5614], ["H", "2i", 0.2743, 0.7865, 0.9537], ["H", "2i", 0.2851, 0.9125, 0.8422], ["H", "2i", 0.2675, 0.5431, 0.5231], ["H", "2i", 0.304, 0.2668, 0.0756], ["H", "2i", 0.256, 0.5637, 0.7077], ["H", "2i", 0.3996, 0.0353, 0.2248], ["H", "2i", 0.4204, 0.2069, 0.3484], ["O", "2i", 0.1443, 0.8322, 0.353], ["O", "2i", 0.2116, 0.8405, 0.5802], ["O", "2i", 0.4417, 0.4133, 0.6122], ["N", "2i", 0.033, 0.3281, 0.9672], ["N", "2i", 0.1225, 0.104, 0.2118], ["N", "2i", 0.1399, 0.2627, 0.0635], ["N", "2i", 0.1979, 0.8404, 0.8892], ["N", "2i", 0.2092, 0.911, 0.4868], ["N", "2i", 0.273, 0.0722, 0.5215], ["N", "2i", 0.3564, 0.1418, 0.2401], ["N", "2i", 0.3949, 0.1266, 0.7908], ["N", "2i", 0.4344, 0.324, 0.703], ["N", "2i", 0.4809, 0.6079, 0.1525], ["N", "2i", 0.4941, 0.2723, 0.8983]], "relaxed_in": "r²SCAN+rVV10", "starting_structure": "a measured one from the Crystallography Open Database"}, "values": {"mean_charges_e": {"C": 1.24, "H": 0.36, "O": -0.6, "N": -0.53}, "charges_of_unlike_sites_e": {"C1": 1.81, "C2": 0.36, "C3": 1.54, "H1": 0.47, "H2": 0.43, "H3": 0.42, "H4": 0.1, "H5": 0.5, "H6": 0.51, "H7": 0.09, "H8": 0.49, "H9": 0.06, "H10": 0.42, "H11": 0.41, "O1": -0.58, "O2": -0.56, "O3": -0.66, "N1": -0.71, "N2": -0.9, "N3": -0.94, "N4": -1.33, "N5": 0.63, "N6": -0.67, "N7": -0.71, "N8": -0.71, "N9": -0.29, "N10": -0.07, "N11": -0.12}, "mean_basin_volumes_Å3": {"C": 6.4, "H": 3.9, "O": 14.7, "N": 12.4}}, "ground_state": {"method": "r²SCAN+rVV10", "program": "our DFT code", "energy_above_hull_meV_per_atom": 435, "magnetic_order": "none"}, "notes_on_the_results": {"notes": ["The basins leave out 3% of the cell, where the density is under 0.001 electrons per bohr³.", "The remaining notes are on the crystal's structure and ground state.", "Its volume ends 7% smaller than in the measured structure from which it began. The calculation leaves out thermal and zero-point expansion."]}, "run_times": {"this_property": ["Our DFT code, r²SCAN+rVV10 single point with Bader charges (56 atoms, 96 k-points): 47 s on 16 vCPUs (Intel Xeon)."]}}